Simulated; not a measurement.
{"material": "amorphous Al₇₂Ti₁₅Te₁₃ oxide", "family": "optical oxide films and glasses", "design": {"base": "Al", "second": "Te", "second_percent": 13, "third": "Ti", "third_percent": 15, "fourth": null, "fourth_percent": 0}, "nominal_atomic_percent": {"Al": 27.27, "O": 62.12, "Te": 4.92, "Ti": 5.68}, "method": "One cell of this glass, which learned potentials quenched from the melt and DFT then relaxed. One cell's values scatter about the glass's. Springs kept the hot anions from pairing. So fast a quench leaves more disorder than a real glass has, and the composition may really crystallise or unmix. VASP then calculated the cells in r²SCAN+rVV10 at one k-point, without spin. A learned potential proposes how the ions follow a strain or a field, and directions in which it slides are pinned. That can leave one cell's modulus a fifth too high. The moduli are Voigt's averages, an upper bound. Neighbours are counted within 1.32 times the cation's usual distance to its three nearest anions, and their means are over the cations. The mean bond length averages each kind of bond's median. The formation energy is from the elements' crystals and molecules, with no correction. The electrons' responses are plain r²SCAN's. The spectrum is of independent electrons on a finer mesh, with the empty bands raised by HSE06's shift. Tauc's line is fitted where α is 30,000 to 200,000 per cm, and no gap is given where it ends well below the cells' lowest transitions. The index is at 633 nm, from ε∞ in a finite field, with that spectrum's dispersion.", "check_against_measurements": {"summary": "Against measurements on dense films and bulk glasses of oxides and oxynitrides, this method's mean error, and its root-mean-square error in a change, were: density 1% low and 5% (45 cases); Young's modulus 18% low and 21% (29 cases); index 1% high and 3% (34 cases); dielectric constant κ 3% low and 37% (76 cases); Tauc gap 13% low and 23% (31 cases, and 1 with no value). Over amorphous materials of all sorts, they were 1% high and 2% for 50 bond lengths, and 1% high and 13% for 53 coordination numbers. No formation energy or thermal conductivity was compared.", "properties": {"density": {"bar": "met", "least_change_taken_as_resolved": "12%"}, "Young's modulus": {"bar": "missed, with an error in a change of 21% (23% among films), against a bar of 11% and 64% for predicting no change", "least_change_taken_as_resolved": "26%"}, "refractive index": {"bar": "missed, with an error in a change of 4.1% among films, against a bar of 3.5% and 19% for predicting no change", "least_change_taken_as_resolved": "7%"}, "dielectric constant κ": {"bar": "missed, with an error in a change of 37% (45% among films), against a bar of 15% and 90% for predicting no change", "least_change_taken_as_resolved": "57%"}, "Tauc gap": {"bar": "missed, with an error in a change of 23%, against a bar of 9% and 39% for predicting no change", "least_change_taken_as_resolved": "26%"}, "mean bond length": {"bar": "missed, with an error in a change of 2.7% among films, against a bar of 2% and 22% for predicting no change", "least_change_taken_as_resolved": "4%"}, "mean coordination number": {"bar": "missed, with an error in a change of 13% (15% among films), against a bar of 10% and 69% for predicting no change", "least_change_taken_as_resolved": "17%"}}}, "atoms_in_the_cell": {"Al": 28, "O": 64, "Te": 5, "Ti": 6}, "density_g_per_cm3": 3.656, "youngs_modulus_gpa": 127.105, "mean_coordination": 4.795, "mean_bond_length_angstrom": 1.845, "formation_energy_ev_per_atom": -2.922, "bulk_modulus_gpa": 99.19, "shear_modulus_gpa": 49.402, "failures": [], "structure_from_the_learned_potential": {"cubic_cell_side_angstrom": 10.693, "positions_angstrom": {"Al": [[7.072, 2.553, 10.688], [9.771, 2.861, 5.955], [2.92, 1.036, 9.417], [2.473, 8.832, 9.564], [0.208, 10.108, 8.78], [4.705, 8.955, 3.777], [8.686, 0.037, 7.119], [0.903, 6.481, 2.346], [0.469, 1.068, 3.304], [6.67, 6.037, 10.646], [8.435, 10.428, 10.41], [6.009, 0.567, 8.564], [6.83, 6.904, 2.682], [8.794, 0.755, 4.547], [8.8, 9.443, 2.249], [4.134, 2.085, 1.202], [9.852, 5.516, 10.529], [3.313, 9.87, 1.289], [1.96, 2.437, 7.155], [4.454, 6.232, 8.806], [4.432, 4.598, 6.363], [6.317, 10.514, 5.356], [7.401, 5.231, 5.695], [8.022, 8.189, 4.971], [0.304, 8.369, 0.437], [1.281, 10.455, 6.127], [3.393, 5.221, 0.481], [6.394, 1.013, 2.318]], "O": [[7.302, 2.713, 1.875], [0.421, 3.26, 6.95], [1.637, 6.629, 4.132], [9.571, 0.051, 3.094], [0.934, 10.342, 4.392], [2.702, 5.447, 9.504], [6.253, 8.89, 4.721], [7.215, 5.671, 3.992], [9.008, 4.405, 5.446], [0.196, 6.596, 0.718], [6.153, 4.063, 6.215], [5.081, 7.249, 2.971], [4.538, 10.685, 4.86], [0.231, 0.429, 10.26], [1.962, 8.952, 0.586], [4.925, 4.45, 8.378], [4.389, 1.0, 8.559], [8.428, 6.397, 10.024], [9.026, 10.111, 8.753], [9.414, 4.156, 0.894], [7.475, 10.414, 1.46], [2.925, 3.822, 6.8], [4.237, 9.168, 10.563], [8.134, 8.089, 3.164], [9.431, 9.17, 0.628], [7.298, 5.512, 1.615], [10.339, 5.474, 3.173], [5.132, 10.003, 2.175], [4.802, 1.846, 2.857], [3.581, 7.841, 4.859], [6.906, 4.242, 10.096], [0.019, 4.863, 9.171], [4.846, 6.029, 10.611], [6.655, 7.706, 0.925], [4.331, 6.273, 6.911], [10.172, 2.024, 4.445], [8.645, 1.568, 10.614], [1.717, 8.779, 6.131], [0.587, 8.447, 9.333], [6.269, 6.916, 8.905], [6.733, 10.118, 9.765], [2.268, 1.576, 3.361], [6.73, 10.673, 7.063], [0.518, 8.25, 2.606], [3.012, 9.302, 2.973], [6.874, 2.116, 8.823], [3.079, 0.817, 0.547], [8.567, 9.837, 5.523], [7.356, 7.002, 6.199], [0.257, 1.968, 1.791], [2.376, 1.114, 6.126], [4.057, 4.911, 4.566], [2.621, 5.997, 1.932], [10.623, 0.09, 7.13], [3.527, 3.602, 0.892], [7.061, 0.858, 4.054], [8.595, 1.615, 6.281], [1.98, 2.458, 8.911], [7.948, 5.123, 7.681], [2.086, 10.332, 8.688], [1.546, 6.184, 7.109], [9.761, 7.314, 5.273], [5.717, 1.533, 0.571], [3.391, 7.8, 8.482]], "Te": [[8.351, 4.195, 2.564], [3.722, 1.741, 4.515], [10.659, 5.698, 5.075], [8.01, 7.004, 8.138], [10.539, 2.207, 0.01]], "Ti": [[3.605, 6.3, 3.646], [6.56, 3.848, 8.247], [5.921, 9.3, 0.557], [2.844, 7.405, 6.741], [1.549, 4.734, 8.294], [1.655, 8.672, 4.021]]}}, "structure_relaxed_by_dft": {"cubic_cell_side_angstrom": 10.71, "positions_angstrom": {"Al": [[7.101, 2.532, 10.681], [9.765, 2.873, 5.936], [2.925, 1.013, 9.414], [2.47, 8.831, 9.58], [0.206, 10.095, 8.754], [4.684, 8.957, 3.777], [8.696, 10.688, 7.078], [0.894, 6.481, 2.367], [0.494, 1.1, 3.295], [6.643, 6.026, 0.02], [8.442, 10.439, 10.39], [6.024, 0.568, 8.539], [6.827, 7.01, 2.712], [8.823, 0.744, 4.522], [8.833, 9.514, 2.218], [4.141, 2.078, 1.195], [9.873, 5.527, 10.572], [3.322, 9.873, 1.281], [1.964, 2.459, 7.153], [4.467, 6.247, 8.842], [4.444, 4.629, 6.369], [6.422, 10.434, 5.323], [7.433, 5.371, 5.817], [7.974, 8.017, 4.913], [0.308, 8.38, 0.442], [1.311, 10.467, 6.126], [3.364, 5.208, 0.491], [6.409, 0.992, 2.304]], "O": [[7.406, 2.672, 1.855], [0.413, 3.263, 6.932], [1.616, 6.636, 4.137], [9.621, 0.091, 3.06], [0.949, 10.372, 4.389], [2.683, 5.433, 9.526], [6.241, 8.824, 4.671], [7.31, 6.17, 4.238], [8.987, 4.439, 5.474], [0.209, 6.608, 0.728], [6.188, 4.162, 6.255], [5.039, 7.254, 2.939], [4.583, 10.661, 4.834], [0.256, 0.428, 10.213], [1.966, 8.965, 0.583], [4.944, 4.473, 8.422], [4.403, 1.004, 8.574], [8.409, 6.371, 10.172], [9.04, 10.118, 8.736], [9.409, 4.195, 0.954], [7.489, 10.444, 1.419], [2.939, 3.855, 6.85], [4.244, 9.174, 10.557], [8.176, 8.179, 3.092], [9.467, 9.218, 0.601], [7.148, 5.471, 1.765], [10.337, 5.459, 3.175], [5.137, 10.013, 2.149], [4.821, 1.836, 2.851], [3.57, 7.839, 4.852], [6.916, 4.238, 10.147], [10.708, 4.872, 9.201], [4.822, 6.014, 10.66], [6.641, 7.716, 0.938], [4.342, 6.298, 6.935], [10.178, 2.076, 4.4], [8.686, 1.56, 10.588], [1.736, 8.787, 6.126], [0.588, 8.447, 9.349], [6.288, 6.918, 8.996], [6.737, 10.139, 9.754], [2.304, 1.584, 3.391], [6.738, 10.676, 7.05], [0.519, 8.263, 2.605], [3.008, 9.31, 2.966], [6.881, 2.13, 8.82], [3.099, 0.801, 0.527], [8.49, 9.816, 5.467], [7.355, 7.145, 6.438], [0.335, 1.935, 1.728], [2.394, 1.123, 6.138], [4.078, 4.918, 4.573], [2.597, 5.977, 1.939], [10.632, 0.023, 7.096], [3.498, 3.581, 0.881], [7.086, 0.822, 4.017], [8.644, 1.571, 6.249], [1.964, 2.428, 8.917], [7.99, 5.184, 7.755], [2.099, 10.321, 8.676], [1.543, 6.206, 7.133], [9.747, 7.287, 5.287], [5.738, 1.55, 0.578], [3.382, 7.773, 8.524]], "Te": [[8.352, 4.181, 2.536], [3.78, 1.703, 4.519], [10.652, 5.688, 5.074], [8.039, 7.054, 8.271], [10.585, 2.173, 10.677]], "Ti": [[3.6, 6.299, 3.639], [6.58, 3.885, 8.28], [5.922, 9.316, 0.533], [2.852, 7.413, 6.76], [1.53, 4.755, 8.307], [1.646, 8.687, 4.022]]}}, "run_times": ["melt and quench on the learned potential PET-MAD-S 1.6, 6 runs (100 to 103 atoms): 3,271 to 4,920 s each on 4 vCPUs (AMD EPYC, Intel Xeon).", "r²SCAN+rVV10 relaxation in VASP, 6 runs (100 to 103 atoms): 295 to 1,176 s each on 16 vCPUs (AMD EPYC, Intel Xeon).", "r²SCAN response to a field in VASP, 4 runs (100 to 103 atoms): 677 to 1,210 s each on 16 vCPUs (AMD EPYC, Intel Xeon).", "r²SCAN+rVV10 force constants in VASP, 4 runs (100 to 103 atoms): 484 to 723 s each on 16 vCPUs (AMD EPYC, Intel Xeon).", "r²SCAN+rVV10 elastic constants in VASP, 6 runs (100 to 103 atoms): 772 to 1,123 s each on 16 vCPUs (AMD EPYC, Intel Xeon).", "HSE06 levels in VASP, 4 runs (100 to 103 atoms): 116 to 171 s each on 16 vCPUs (AMD EPYC, Intel Xeon).", "r²SCAN optical spectrum in VASP, 4 runs (100 to 103 atoms): 434 to 626 s each on 16 vCPUs (AMD EPYC, Intel Xeon)."]}